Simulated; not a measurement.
{"formula": "InSe", "space_group": "P6_3/mmc", "property": "point defect", "of": {"defect": "As on Se's site"}, "method": {"name": "DD-RSH-CAM supercell at one k-point, with the atoms held where r²SCAN+rVV10 left them after a search in PBEsol, and corrected for its size", "program": "VASP 6.6.1, with our DFT code for the band gap and the permittivities, and pydefect 0.10.1 for the correction", "known_error": "Four deep acceptors' levels were 0.4 to 1.2 eV deeper than measured."}, "notes": ["Charges from +1 to −1 were calculated, in a supercell of 56 atoms whose images lie 10.6 Å apart. There, at one mean-value k-point, away from Γ, VASP relaxed seven defect structures with PBEsol, and then, with r²SCAN+rVV10, the best at each charge that the defect held. A relaxation stops, often at its first step in the second functional, once it is predicted to gain under 4 meV more in the first or 8 meV in the second, and that gain is counted. One that runs out of steps may have up to 50 meV left. The size correction (after Kumagai and Oba) uses a static permittivity of 7.4 to 10.5 by axis.", "Only the nearest neighbours are listed, so longer bonds may be left out."], "caution": "Some of these results are doubtful; see the notes after them.", "structure": {"cell": {"a": 4.017, "c": 16.931}, "sites": [["In", "4f", "1/3", "2/3", 0.1677], ["Se", "4f", "1/3", "2/3", 0.5928]], "relaxed_in": "r²SCAN+rVV10", "starting_structure": "a calculated one from the Materials Project"}, "values": {"host_band_gap_eV": 1.54, "stable_charges": [0, -1], "transition_levels": [{"charges": "0/-1", "above_valence_band_eV": null, "below_conduction_band_eV": null}]}, "ground_state": {"method": "r²SCAN+rVV10", "program": "our DFT code", "energy_above_hull_meV_per_atom": 0, "magnetic_order": "none"}, "notes_on_the_results": {"notes": ["VASP then ran DD-RSH-CAM on three of the defect's structures and on the perfect cell, with the atoms held. Those are the states that were stable in r²SCAN or might become so, and the hybrid hasn't tested any other charge. The valence-band top is the perfect cell's highest level, moved by r²SCAN's step from its k-point to the true top, and the gap of 1.5 eV is DD-RSH-CAM's by our DFT code. DD-RSH-CAM's share of exact exchange falls from 100% at short range to 14% at long range, which is the inverse of the crystal's electronic permittivity, and is half way between at 0.4 Å.", "A carrier that is widely spread in r²SCAN isn't shown to be localised in the hybrid. In so small a cell its exchange with itself and the size correction then make its level too deep, so that isn't settled. In our tests such acceptors came out 0.15 to 0.35 eV deeper than measured.", "As the Fermi level rises through the gap, the defect's charge goes from 0 to −1. (0/−1) isn't settled, and came out 0.46 eV above the valence-band top and 1.08 eV below the conduction-band bottom. No positive state was found to be stable in the gap (though the crossing (+1/0) lies only 0.16 eV inside the valence band).", "Counting from the valence-band top, the study from r²SCAN+rVV10's energies, in HSE06's gap of 1.2 eV, has (0/−1) shallow, about 0.043 eV from the valence-band top by a hydrogen-like model.", "At a charge of −1, it has 3 In at 2.60 Å, where Se had 3 In at 2.64 Å. At a charge of 0, with one unpaired electron and 43% of the atoms' spin on one As, it has 3 In at 2.60 Å, where Se had 3 In at 2.64 Å.", "The remaining notes are on the crystal's structure and ground state.", "At its size, the gap in r²SCAN+rVV10 is typically 20 to 40% too narrow, by our tests, and can be under half the real one."]}, "run_times": {"this_property": ["Our DFT code, r²SCAN DFPT permittivity and Born charges with their ground state (8 atoms, 128 k-points, 128-point k-mesh for the density and further k-points of its own for the field's response): 72 s on 4 vCPUs (Intel Xeon 6975P-C).", "Our DFT code, RPA@r²SCAN dielectric matrix at one q-point with its ground state (8 atoms, 4 k-points, 987 empty bands, 150 eV screening cutoff): 14 s on 16 vCPUs (AMD EPYC).", "Our DFT code, DD-RSH-CAM single point (8 atoms, 98 k-points): 46 s on 16 vCPUs (AMD EPYC).", "Our DFT code, r²SCAN single point, 2 runs (8 atoms): 5 s (72 k-points) and 9 s (243 k-points) on 4 vCPUs (Intel Xeon 6975P-C).", "Our DFT code, r²SCAN single point with band energies, 3 runs (8 atoms): from 6 s (98 k-points, bands at 4 k-points) to 9 s (128 k-points, bands at 78 k-points) on 4 vCPUs, summing to 23 s.", "Our DFT code, HSE06 single point (8 atoms, 98 k-points): 26 s on 16 vCPUs (AMD EPYC).", "Our DFT code, r²SCAN DFPT Γ-point phonons, permittivity and Born charges with their ground state (8 atoms, 128 k-points, 128-point k-mesh for the density and further k-points of its own for the field's response): 24 s on 16 vCPUs (AMD EPYC).", "pydefect, finite-size charge corrections, 8 runs: 2 to 3 s each on 4 vCPUs, summing to 17 s.", "Its runs, timed or not, include those on the perfect crystal, and the semilocal search for the defect's structures."]}}